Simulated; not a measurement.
{"formula": "C15H15NO2", "space_group": "P-1", "property": "relaxed structure and formation energy", "method": {"name": "r²SCAN+rVV10", "program": "dft", "known_error": "On molecular and organic crystals with hydrogen in our tests, none with a Hubbard U, it put 14 formation energies 0.1 eV per atom below their measured enthalpies, and made volumes 5% too small, on average. Its competing phases and elements may have used any of our builds. Put on one zero, their energies agreed within 0.13 meV per atom in nine of ten, but about one magnetic run in fifty ended in another state."}, "notes": ["The hull is built from a list of measured and predicted phases of these elements, in the same method. Most of those were relaxed by a learned potential and then loosely by DFT, which in a few left the potential's cell as it was.", "The formation energy leaves out zero-point energy, which matters with so much hydrogen, and in our tests those of compounds rich in N–H bonds lay 0.06 to 0.19 eV per atom below their measured enthalpies.", "The cohesive energy is relative to free atoms, and not to free molecules.", "An organic compound can lie far above the hull and still keep, since its bonds change only over high barriers.", "The groups are judged by their atoms' distances, and leave out bonds to metals.", "A label such as C1 counts that element's sites, in the structure's order.", "The formation energy is relative to graphite, H₂ molecules, O₂ molecules and N₂ molecules.", "Our list of phases has no other structure of this formula, so none was compared."], "caution": "Some of these results are doubtful; see the notes after them.", "values": {"formation_energy_eV_per_atom": -0.16, "energy_above_hull_meV_per_atom": 159, "cohesive_energy_eV_per_atom": 5.04, "band_gap_eV": 1.71, "gap_is_direct": false, "least_direct_gap_eV": 1.73, "density_g_per_cm3": 1.42, "volume_Å3_per_atom": 8.53, "magnetic_order": "none", "covalent_groups_of_non_metals_per_formula_unit": {"C15H15NO2": 1}, "dimensions_of_bonding": 0, "is_polar": false, "nearest_neighbours_Å": {"H–O": 0.98, "H–N": 1.04, "C–H": 1.08, "C–O": 1.28, "C–C": 1.37}, "neighbours": {"C1 and C7": "3 H at 1.09 to 1.10 Å and 1 C at 1.50 Å", "C2, C8 and C10": "3 C at 1.39 to 1.50 Å", "C3, C9, C11, C12, C14 and C15": "1 H at 1.08 to 1.09 Å and 2 C at 1.37 to 1.42 Å (C–C–C 120 to 122°)", "C4 and C5": "1 O at 1.28 to 1.35 Å and 2 C at 1.38 to 1.44 Å", "C6": "2 C at 1.39 and 1.40 Å and 1 N at 1.40 Å", "C13": "1 H at 1.09 Å, 1 N at 1.32 Å and 1 C at 1.40 Å (N–C–C 123°)", "H1, H3, H4, H5, H7, H8, H9, H10, H11, H12, H13, H14 and H15": "1 C at 1.08 to 1.10 Å", "H2": "1 O at 0.98 Å, facing 1 O at 1.80 Å (O–H···O 146°)", "H6": "1 N at 1.04 Å, facing 1 O at 1.73 Å (N–H···O 140°)", "O1": "1 H at 0.98 Å and 1 C at 1.35 Å", "O2": "1 C at 1.28 Å", "N": "1 H at 1.04 Å and 2 C at 1.32 and 1.40 Å (C–N–C 127°)"}, "lowest_mixture_of_other_formulas": [{"formula": "C", "share_of_atoms": 0.394}, {"formula": "CH4", "space_group": "I-43m", "share_of_atoms": 0.303, "formation_energy_eV_per_atom": -0.258, "structure_is_from": "the Materials Project"}, {"formula": "NH3·H2O", "space_group": "Pbca", "share_of_atoms": 0.212, "formation_energy_eV_per_atom": -0.675}, {"formula": "H2O", "space_group": "R-3", "share_of_atoms": 0.091, "formation_energy_eV_per_atom": -1.067, "structure_is_from": "the Materials Project"}], "energy_above_that_mixture_meV_per_atom": 159}, "structure": {"cell": {"a": 7.467, "b": 8.308, "c": 10.453, "alpha": 80.01, "beta": 75.6, "gamma": 63.94}, "sites": [["C", "2i", 0.1179, 0.1302, 0.1839], ["C", "2i", 0.185, 0.9317, 0.2134], ["C", "2i", 0.1913, 0.8251, 0.1218], ["C", "2i", 0.2103, 0.209, 0.5897], ["C", "2i", 0.211, 0.3192, 0.6811], ["C", "2i", 0.2409, 0.8475, 0.3348], ["C", "2i", 0.243, 0.5309, 0.05], ["C", "2i", 0.2458, 0.6411, 0.148], ["C", "2i", 0.2857, 0.2441, 0.7953], ["C", "2i", 0.2866, 0.0184, 0.6259], ["C", "2i", 0.2965, 0.5623, 0.2706], ["C", "2i", 0.2963, 0.6634, 0.3626], ["C", "2i", 0.2967, 0.8999, 0.541], ["C", "2i", 0.3555, 0.9471, 0.747], ["C", "2i", 0.3561, 0.058, 0.8294], ["H", "2i", 0.0256, 0.7938, 0.7514], ["H", "2i", 0.0574, 0.5389, 0.5851], ["H", "2i", 0.0964, 0.1688, 0.0819], ["H", "2i", 0.1043, 0.5077, 0.0777], ["H", "2i", 0.1502, 0.8888, 0.0273], ["H", "2i", 0.1863, 0.0922, 0.4073], ["H", "2i", 0.2284, 0.1753, 0.1984], ["H", "2i", 0.2482, 0.5973, 0.9502], ["H", "2i", 0.2891, 0.3321, 0.8592], ["H", "2i", 0.3285, 0.4216, 0.2971], ["H", "2i", 0.3322, 0.5987, 0.4578], ["H", "2i", 0.3558, 0.7569, 0.5705], ["H", "2i", 0.3719, 0.3992, 0.0465], ["H", "2i", 0.4071, 0.8037, 0.7725], ["H", "2i", 0.4109, 0.0036, 0.9212], ["O", "2i", 0.1415, 0.4985, 0.6532], ["O", "2i", 0.1466, 0.2788, 0.4814], ["N", "2i", 0.2375, 0.9541, 0.4263]], "relaxed_in": "r²SCAN+rVV10", "before_relaxation": {"source": "a measured one from the Crystallography Open Database", "space_group": "P-1", "cell": {"a": 7.673, "b": 8.435, "c": 10.581, "alpha": 80.61, "beta": 75.82, "gamma": 63.36}, "sites": [["C", "2i", 0.1177, 0.1292, 0.1869], ["C", "2i", 0.1838, 0.9322, 0.2166], ["C", "2i", 0.1894, 0.8262, 0.1256], ["C", "2i", 0.2121, 0.2081, 0.5891], ["C", "2i", 0.2129, 0.3182, 0.679], ["C", "2i", 0.2391, 0.8507, 0.336], ["C", "2i", 0.2412, 0.5345, 0.0529], ["C", "2i", 0.2436, 0.6443, 0.1512], ["C", "2i", 0.2845, 0.2472, 0.792], ["C", "2i", 0.2863, 0.0211, 0.6245], ["C", "2i", 0.2939, 0.568, 0.272], ["C", "2i", 0.294, 0.6686, 0.3633], ["C", "2i", 0.2951, 0.9037, 0.5391], ["C", "2i", 0.3544, 0.9525, 0.7443], ["C", "2i", 0.3546, 0.0623, 0.826], ["H", "2i", 0.01, 0.803, 0.7544], ["H", "2i", 0.076, 0.525, 0.5909], ["H", "2i", 0.096, 0.1606, 0.0969], ["H", "2i", 0.122, 0.516, 0.0749], ["H", "2i", 0.154, 0.8814, 0.0398], ["H", "2i", 0.187, 0.09, 0.412], ["H", "2i", 0.218, 0.1672, 0.1967], ["H", "2i", 0.251, 0.588, 0.9627], ["H", "2i", 0.286, 0.3279, 0.8468], ["H", "2i", 0.326, 0.438, 0.2955], ["H", "2i", 0.328, 0.6118, 0.4479], ["H", "2i", 0.351, 0.773, 0.5651], ["H", "2i", 0.353, 0.416, 0.047], ["H", "2i", 0.4, 0.823, 0.7672], ["H", "2i", 0.401, 0.0179, 0.9075], ["O", "2i", 0.1455, 0.497, 0.6498], ["O", "2i", 0.1491, 0.2768, 0.4808], ["N", "2i", 0.2355, 0.9582, 0.4274]]}}, "measured": ["Measured at 100 K: a = 7.673 Å, b = 8.435 Å, c = 10.581 Å, α = 80.61°, β = 75.82° and γ = 63.36° (Shujah et al., Acta crystallographica. Section E, Structure reports online, 2013; COD 2311148). The relaxed volume is 5.0% smaller. In the measured cell, the relaxed fractional coordinates put every atom but H within 0.05 Å of its measured place, and every H within 0.19 Å. A measured place of H is often rough, above all where it was found with X-rays, which hardly see H and put it too near the atom that it is bonded to."], "notes_on_the_results": {"notes": ["DFT reaches this structure both by itself and after a learned potential has taken the relaxation's first steps. No distortion of lower symmetry was looked for, except any that an order of spins or orbitals brings, so the crystal may be unstable against one.", "The strongest bonds, judged by their lengths, form separate C₁₅H₁₅O₂N groups, and the shortest contact between those is H–O at 1.80 Å. Between atoms other than H it is O–O at 2.67 Å.", "No moments survive from a start with parallel spins.", "The band gap is indirect, from a point near k = (−0.37, 0.22, 0.14) to the zone-boundary point k = (0, 0.5, 0.5). The least direct gap lies at the zone-boundary point k = (0, 0.5, 0.5). Here k is in the reciprocal axes of the conventional cell.", "In our tests on crystals of molecules, so narrow a gap in r²SCAN+rVV10 was typically 25 to 40% narrower than HSE06's, which may itself be too narrow."]}, "run_times": {"relaxation_and_ground_state": ["The learned potential PET-MAD, first guess at the structure, which DFT may not use (66 atoms): 51 s on 4 vCPUs (AMD EPYC).", "r²SCAN+rVV10 single point, 2 runs (66 atoms, 18 k-points, spin-polarised): 14 to 15 s each on 16 vCPUs.", "r²SCAN+rVV10 relaxation, 5 runs (66 atoms): from 11 s (18 k-points, 2 steps) to 31 s (18 k-points, 14 steps) on 16 vCPUs (AMD EPYC), summing to 1.7 min.", "r²SCAN+rVV10 single point with band energies, 2 runs (66 atoms, 18 k-points): 15 s (bands at 94 k-points) and 17 s (bands at 38 k-points) on 16 vCPUs (AMD EPYC).", "Together these used 46 vCPU-minutes."]}}